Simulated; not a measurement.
{"molecule": "MoCl3(NCMe)", "what": "How (acetonitrile)trichloromolybdenum ionises, takes up an electron and breaks into ions, in the gas", "formula": "C2H3Cl3MoN", "ligands": {"NCMe": "acetonitrile"}, "about": "Each species is calculated as one molecule in vacuum, in its lowest form found. Molecules are chosen to fill series, and some have never been made.", "note": "MoCl3(NCMe) has 1 further Mo–C contact at a bonding distance (1.99 Å).", "series": ["The ions of MCl3(NCMe), in the gas", "The ions of MoClₙ(NCMe), in the gas", "The ions of MoCl3(NCMe)ₙ, in the gas", "Ions by the loss of Cl from MCl3(NCMe), in the gas", "Ions by the loss of Cl from MoClₙ(NCMe), in the gas", "Ions by the loss of Cl from MoCl3(NCMe)ₙ, in the gas", "Ions by the loss of NCMe from MCl3(NCMe), in the gas", "Ions by the loss of NCMe from MoClₙ(NCMe), in the gas"], "method": {"program": "PySCF 2.15.1, with density fitting. Our own code converges most of its orbitals, by direct minimisation, moves the atoms, and does some of its sums in a faster order.", "structures": "Relaxed in ωB97X-D3(BJ) and def2-TZVP (def2-SVP on C and H past 12 atoms), with core potentials beyond Kr, and with diffuse s and p functions for an anion. Differences of its forces gave the harmonic vibrations. Hirshfeld's charges and spins rest on spherical, spin-restricted Hartree–Fock atoms in their ground configurations, with fractional fillings.", "search": "A neutral's shapes, conformers and spins were searched with the learned potential OrbMol-v2, and then with DFT. Each ion was relaxed in its likely spins, first in def2-SVP, from the neutral's structure, from forms that the potential proposed and, with up to 8 atoms, from stretched and bent ones. It's the lowest form that any start reached, even if its bonds changed. Other isomers weren't searched for, and may lie lower. Anions were also given a start with an acetonitrile bound side-on. For MoCl3(NCMe) the neutral was also given a start with its acetonitrile side-on, and the ions started from an earlier search's forms too. DFT then also relaxed MoCl3(NCMe)⁻ and MoCl2(NCMe)⁻ from the potential's forms with an acetonitrile split into CH3 and CN on the metal. No neutral had such a start, so an affinity to one of those forms includes the energy of its change of bonds. Whatever its spin, such a further form is given only if, with the shared terms, it's over 0.05 eV below the first in ωB97M-V, and below it in another functional too.", "energies": "Differences of single points on those structures, with all electrons and scalar relativity (X2C), in x2c-TZVPPall with diffuse s, p and d functions (on H, x2c-TZVPall with a diffuse s). Each electronic state is the lowest found in ωB97X-D3(BJ), and the other methods start from it. Open shells are unrestricted, and so is a singlet where that was found to lower it. The main method is ωB97M-V, whose VV10 term is added after convergence, and B2GP-PLYP is a double hybrid. Each species has the spin that is lowest in ωB97M-V, unless all three other functionals put another lower. PBE0, and r²SCAN more so, tend to spread a hole or an extra electron too widely, which makes such ions too stable. An anion counts only if it holds its electron, in ωB97M-V and at its own structure, since the energy of one that doesn't depends on the basis.", "CCSD(T)": "On BHandHLYP's determinant of the same state, in x2c-QZVPPall with diffuse s to f functions (on H, x2c-TZVPPall with diffuse s and p). The empty orbitals are cut to the natural ones with fillings over about 10⁻⁴, and MP2 adds the rest. The valence is correlated, with the outer core of groups 1 to 12 and the filled d shell of groups 13 and 14. It isn't extrapolated to a complete basis.", "shared_terms": "Every method's value includes the same spin–orbit shift, from two-component X2C with Boettger's screening, in a split-valence basis, with 30% exact and 70% non-collinear Slater exchange, whose spin part is scaled where a transition metal's spin would otherwise change. In tests that scaling itself lowered a state by up to 0.14 eV (2% of an ionisation energy), and which states had it isn't recorded. The shift can also miss much of a degenerate level's lowering, which matters most in small radicals of heavy metals. Adiabatic values and thresholds are for 0 K, with the same unscaled zero-point energies. Vertical ones have none. An affinity is positive where the anion lies below the neutral.", "neutrals_whose_search_was_refined_in_PBE0-D3(BJ)_in_dft": ["MoCl3", "MeCN"]}, "checks_against_measurements": ["On 24 measured vertical ionisation energies of transition metals' compounds (d⁰ and d¹⁰ halides and oxides, metallocenes and two carbonyls), ωB97M-V is off by a mean of 0.22 eV (2.3%), which passes the limit of 5% that was set beforehand, as do its trends. It had no case like this one, so this counts as unchecked.", "On 23 measured adiabatic ionisation energies of transition metals' compounds (small oxides, carbonyls, Cp compounds and three monofluorides), ωB97M-V is off by a mean of 0.22 eV (2.9%), which passes the limit of 5% that was set beforehand, as do its trends. It had no case like this one, so this counts as unchecked.", "On 36 measured adiabatic electron affinities of transition metals' compounds (mostly oxides and carbonyls, with only two halides), ωB97M-V is off by a mean of 0.20 eV (9.8%), which passes the limit of 12% that was set beforehand, as do its trends. It had no case like this one, so this counts as unchecked.", "On 14 measured vertical detachment energies (two thirds of them of metal halides' closed-shell anions), ωB97M-V is off by a mean of 0.13 eV (2.7%), but that is too few to judge. It gave no value for 1 more. Its mean signed error is -2.0%, and its largest is 0.22 eV. Its differences between related molecules are 17% off, and 5 of the 5 that are clearly not zero have the right sign. The other methods' mean errors are PBE0-D3(BJ) 11.1% on 14, r²SCAN-D4 15.0% on 14, B2GP-PLYP-D3(BJ) 5.4% on 14, CCSD(T) 1.2% on 14.", "On 16 measured thresholds of dissociative ionisation (of halomethanes, three hydrides and three carbonyls), ωB97M-V is off by a mean of 0.25 eV (2.1%), which passes the limit of 3% that was set beforehand, as do its trends. It had no case like this one, so this counts as unchecked.", "Vertical affinities and the other thresholds have no check of their own."], "check_of_the_search": "120 of these molecules, of up to 25 atoms, were drawn at random and calculated again from other starts, with twice the search. Of 63 main-group ones, 59 kept their ionisation energies and adiabatic affinity within 0.05 eV (about 0.5% of an ionisation energy), and in 1 a value changed by over 0.2 eV or only one search found the ion. Of 57 with a transition metal, 54 kept their ionisation energies and adiabatic affinity within 0.05 eV (about 0.5% of an ionisation energy), and in none a value changed by over 0.2 eV or only one search found the ion.", "check_in_a_second_code": "Psi4 1.11 repeated ωB97M-V's single points for 56 small molecules drawn at random, from its own first guess and with no search for the electronic state. Of 99 adiabatic ionisation energies and affinities, 88 agree within 0.02 eV (about 0.2% of an ionisation energy, or 1% of an affinity), and 9 differ by over 0.1 eV. In 8 of those Psi4's total energies are the higher, as they would be if it stopped in a higher state. The median difference is 0.3 meV. ", "doubts": ["Some of these results are doubtful; see the notes after them."], "ionisation": {"vertical_ionisation_energy": {"eV": {"ωB97M-V": 8.45, "PBE0-D3(BJ)": 8.29, "r²SCAN-D4": 8.05, "B2GP-PLYP-D3(BJ)": 8.08, "CCSD(T)": 8.26}, "agreement": "They agree on its sign, and span 0.40 eV (5% of ωB97M-V's).", "of_which_eV": {"spin–orbit": 0.0}}, "adiabatic_ionisation_energy": {"eV": {"ωB97M-V": 7.0, "PBE0-D3(BJ)": 7.05, "r²SCAN-D4": 7.05, "B2GP-PLYP-D3(BJ)": 7.11, "CCSD(T)": 7.17}, "agreement": "They agree on its sign, and span 0.17 eV (2% of ωB97M-V's).", "of_which_eV": {"zero-point": 0.0, "spin–orbit": 0.0}}, "the_ion's_relaxation_from_the_neutral's_structure_in_ωB97M-V_eV": -1.45, "the_orbital_that_is_emptied_in_ωB97M-V": {"percent_on": {"Mo 4d": 63, "Cl 3p": 30}, "rms_radius_Å": 1.7, "without_that_electron_it_is_a": "singlet"}}, "attachment": {"vertical_electron_affinity": {"eV": {"ωB97M-V": 2.01, "PBE0-D3(BJ)": 1.82, "r²SCAN-D4": 1.66, "B2GP-PLYP-D3(BJ)": 1.86, "CCSD(T)": 1.99}, "agreement": "They agree on its sign, and span 0.35 eV (17% of ωB97M-V's).", "of_which_eV": {"spin–orbit": 0.01}}, "adiabatic_electron_affinity": {"the_ion_is": "rearranged", "eV": {"ωB97M-V": 2.77, "PBE0-D3(BJ)": 2.43, "r²SCAN-D4": 2.43, "B2GP-PLYP-D3(BJ)": 2.54, "CCSD(T)": 2.71}, "agreement": "They agree on its sign, and span 0.34 eV (12% of ωB97M-V's).", "of_which_eV": {"zero-point": 0.12, "spin–orbit": 0.0}}, "anion's_vertical_detachment_energy": {"the_ion_is": "rearranged", "eV": {"ωB97M-V": 4.5, "PBE0-D3(BJ)": 4.26, "r²SCAN-D4": 3.99, "B2GP-PLYP-D3(BJ)": 4.16, "CCSD(T)": 4.32}, "agreement": "They agree on its sign, and span 0.51 eV (11% of ωB97M-V's).", "of_which_eV": {"spin–orbit": -0.02}}, "the_ion's_relaxation_from_the_neutral's_structure_in_ωB97M-V_eV": -0.65, "the_extra_electron's_orbital_in_the_relaxed_anion_in_ωB97M-V": {"percent_on": {"Mo 4d": 68, "Cl 3p": 25}, "rms_radius_Å": 1.7, "without_that_electron_it_is_a": "doublet"}, "notes": ["MoCl3(NCMe)⁻ has 1 stretched or broken Mo–N bond (3.30 Å), 1 stretched or broken C–C bond (2.86 Å) and 1 new Mo–C contact at a bonding distance (2.08 Å).", "A spectrum is unlikely to show the adiabatic value, since that form is so unlike the neutral, and a barrier may lie between them.", "In ωB97M-V a triplet form of MoCl3(NCMe)⁻ with no acetonitrile split lies 0.23 eV higher at 0 K, and gives an affinity of 2.54 eV."]}, "breaking": {"a_threshold_is": "The least energy that an electron has to bring, for two parts at rest in their lowest forms. An ion can appear later than that, since no barrier or rate of breaking is calculated, and attachment happens only at the molecule's resonances, which aren't calculated either. A negative threshold means that the step gives out energy. To break a bond into neutrals or an ion pair, an electron usually has to excite the molecule first, which can take several eV more than the energy given. Only the breaks that are listed were calculated, and another, such as one within a ligand or the loss of H2 or HX, may need less.", "breaks": [{"parts": [{"species": "MoCl2(NCMe)", "name": "(acetonitrile)dichloromolybdenum", "spins": {"MoCl2(NCMe)": "triplet", "MoCl2(NCMe)⁺": "quartet", "MoCl2(NCMe)⁻": "quartet"}, "in_ωB97M-V_eV": {"adiabatic ionisation energy, to MoCl2(NCMe)⁺ (rearranged)": 7.39, "adiabatic electron affinity, to MoCl2(NCMe)⁻ (rearranged)": 2.46}, "notes": ["MoCl2(NCMe) has 1 further Mo–C contact at a bonding distance (1.98 Å).", "MoCl2(NCMe)⁺ has 1 stretched or broken Mo–C bond (3.23 Å).", "MoCl2(NCMe)⁻ has 1 stretched or broken Mo–N bond (3.24 Å), 1 stretched or broken C–C bond (3.23 Å) and 1 new Mo–C contact at a bonding distance (2.10 Å).", "In ωB97M-V a quartet form of MoCl2(NCMe)⁻ with no acetonitrile split lies 0.66 eV higher at 0 K, and gives an affinity of 1.80 eV."]}, {"species": "Cl", "name": "chlorine atom", "spins": {"Cl": "doublet", "Cl⁺": "triplet", "Cl⁻": "singlet"}, "in_ωB97M-V_eV": {"adiabatic ionisation energy": 12.99, "adiabatic electron affinity": 3.59}}], "thresholds": [{"bond dissociation energy at 0 K": "MoCl3(NCMe) → MoCl2(NCMe) + Cl", "eV": {"ωB97M-V": 3.08, "PBE0-D3(BJ)": 3.14, "r²SCAN-D4": 3.31, "B2GP-PLYP-D3(BJ)": 3.22, "CCSD(T)": 3.11}, "agreement": "They agree on its sign, and span 0.23 eV (7% of ωB97M-V's).", "of_which_eV": {"zero-point": -0.05, "spin–orbit": -0.04}}, {"dissociative ionisation": "e⁻ + MoCl3(NCMe) → MoCl2(NCMe)⁺ (rearranged) + Cl + 2 e⁻", "eV": {"ωB97M-V": 10.47, "PBE0-D3(BJ)": 10.63, "r²SCAN-D4": 10.85, "B2GP-PLYP-D3(BJ)": 10.76, "CCSD(T)": 10.68}, "agreement": "They agree on its sign, and span 0.38 eV (4% of ωB97M-V's).", "of_which_eV": {"zero-point": -0.06, "spin–orbit": -0.04}, "dissociation_energy_of_MoCl3(NCMe)⁺_into_these_in_ωB97M-V_eV": 3.47}, {"dissociative ionisation": "e⁻ + MoCl3(NCMe) → MoCl2(NCMe) + Cl⁺ + 2 e⁻", "eV": {"ωB97M-V": 16.06, "PBE0-D3(BJ)": 16.11, "r²SCAN-D4": 16.34, "B2GP-PLYP-D3(BJ)": 16.1, "CCSD(T)": 16.01}, "agreement": "They agree on its sign, and span 0.33 eV (2% of ωB97M-V's).", "of_which_eV": {"zero-point": -0.05, "spin–orbit": -0.01}, "dissociation_energy_of_MoCl3(NCMe)⁺_into_these_in_ωB97M-V_eV": 9.07}, {"dissociative attachment": "e⁻ + MoCl3(NCMe) → MoCl2(NCMe)⁻ (rearranged) + Cl", "eV": {"ωB97M-V": 0.62, "PBE0-D3(BJ)": 0.98, "r²SCAN-D4": 1.1, "B2GP-PLYP-D3(BJ)": 0.97, "CCSD(T)": 0.72}, "agreement": "They agree on its sign, and span 0.48 eV (77% of ωB97M-V's).", "of_which_eV": {"zero-point": -0.19, "spin–orbit": -0.04}, "dissociation_energy_of_MoCl3(NCMe)⁻_into_these_in_ωB97M-V_eV": 3.39}, {"dissociative attachment": "e⁻ + MoCl3(NCMe) → MoCl2(NCMe) + Cl⁻", "eV": {"ωB97M-V": -0.51, "PBE0-D3(BJ)": -0.38, "r²SCAN-D4": -0.26, "B2GP-PLYP-D3(BJ)": -0.29, "CCSD(T)": -0.41}, "agreement": "They agree on its sign, and span 0.25 eV (49% of ωB97M-V's).", "of_which_eV": {"zero-point": -0.05, "spin–orbit": 0.0}, "dissociation_energy_of_MoCl3(NCMe)⁻_into_these_in_ωB97M-V_eV": 2.26}, {"ion pair": "e⁻ + MoCl3(NCMe) → MoCl2(NCMe)⁺ (rearranged) + Cl⁻ + e⁻", "eV": {"ωB97M-V": 6.88, "PBE0-D3(BJ)": 7.11, "r²SCAN-D4": 7.28, "B2GP-PLYP-D3(BJ)": 7.25, "CCSD(T)": 7.16}, "agreement": "They agree on its sign, and span 0.40 eV (6% of ωB97M-V's).", "of_which_eV": {"zero-point": -0.06, "spin–orbit": 0.0}}]}, {"parts": [{"species": "MoCl3", "name": "molybdenum trichloride", "spins": {"MoCl3": "quartet", "MoCl3⁺": "triplet", "MoCl3⁻": "quintet"}, "in_ωB97M-V_eV": {"adiabatic ionisation energy": 9.11, "adiabatic electron affinity": 2.52}}, {"species": "MeCN", "name": "acetonitrile", "spins": {"MeCN": "singlet", "MeCN⁺": "doublet"}, "in_ωB97M-V_eV": {"adiabatic ionisation energy": 11.86}, "notes": ["No form of MeCN⁻ was found that holds its electron and lies less than 1 eV above MeCN, in ωB97X-D3(BJ) and without zero-point energy."]}], "thresholds": [{"bond dissociation energy at 0 K": "MoCl3(NCMe) → MoCl3 + MeCN", "eV": {"ωB97M-V": 0.72, "PBE0-D3(BJ)": 0.99, "r²SCAN-D4": 1.18, "B2GP-PLYP-D3(BJ)": 1.09, "CCSD(T)": 0.91}, "agreement": "They agree on its sign, and span 0.46 eV (64% of ωB97M-V's).", "of_which_eV": {"zero-point": -0.06, "spin–orbit": 0.0}}, {"dissociative ionisation": "e⁻ + MoCl3(NCMe) → MoCl3⁺ + MeCN + 2 e⁻", "eV": {"ωB97M-V": 9.83, "PBE0-D3(BJ)": 9.97, "r²SCAN-D4": 9.95, "B2GP-PLYP-D3(BJ)": 9.95, "CCSD(T)": 9.89}, "agreement": "They agree on its sign, and span 0.14 eV (1% of ωB97M-V's).", "of_which_eV": {"zero-point": -0.06, "spin–orbit": -0.01}, "dissociation_energy_of_MoCl3(NCMe)⁺_into_these_in_ωB97M-V_eV": 2.84}, {"dissociative ionisation": "e⁻ + MoCl3(NCMe) → MoCl3 + MeCN⁺ + 2 e⁻", "eV": {"ωB97M-V": 12.59, "PBE0-D3(BJ)": 12.77, "r²SCAN-D4": 12.86, "B2GP-PLYP-D3(BJ)": 13.15, "CCSD(T)": 13.05}, "agreement": "They agree on its sign, and span 0.56 eV (4% of ωB97M-V's).", "of_which_eV": {"zero-point": -0.2, "spin–orbit": 0.0}, "dissociation_energy_of_MoCl3(NCMe)⁺_into_these_in_ωB97M-V_eV": 5.59}, {"dissociative attachment": "e⁻ + MoCl3(NCMe) → MoCl3⁻ + MeCN", "eV": {"ωB97M-V": -1.79, "PBE0-D3(BJ)": -1.41, "r²SCAN-D4": -1.13, "B2GP-PLYP-D3(BJ)": -1.31, "CCSD(T)": -1.58}, "agreement": "They agree on its sign, and span 0.66 eV (37% of ωB97M-V's).", "of_which_eV": {"zero-point": -0.09, "spin–orbit": 0.0}, "dissociation_energy_of_MoCl3(NCMe)⁻_into_these_in_ωB97M-V_eV": 0.98}, {"ion pair": "e⁻ + MoCl3(NCMe) → MoCl3⁻ + MeCN⁺ + e⁻", "eV": {"ωB97M-V": 10.07, "PBE0-D3(BJ)": 10.38, "r²SCAN-D4": 10.55, "B2GP-PLYP-D3(BJ)": 10.76, "CCSD(T)": 10.56}, "agreement": "They agree on its sign, and span 0.69 eV (7% of ωB97M-V's).", "of_which_eV": {"zero-point": -0.23, "spin–orbit": 0.0}}]}], "notes": ["In ωB97M-V the lowest dissociative ionisation here is e⁻ + MoCl3(NCMe) → MoCl3⁺ + MeCN + 2 e⁻, at 9.83 eV. It's the lowest in the other methods too.", "In ωB97M-V the lowest dissociative attachment here is e⁻ + MoCl3(NCMe) → MoCl3⁻ + MeCN, at -1.79 eV. It's the lowest in the other methods too."]}, "structures": [{"species": "MoCl3(NCMe)", "spin": "doublet", "⟨S²⟩_in_ωB97M-V": 0.76, "spins_relaxed": ["doublet", "quartet"], "electronic_energies_of_other_low_spins_over_this_one_eV": {"quartet": {"ωB97M-V": -0.03, "PBE0-D3(BJ)": 0.19, "r²SCAN-D4": 0.34, "B2GP-PLYP-D3(BJ)": 0.28}}, "starts_relaxed": {"by the learned potential": 82, "by DFT": 6}, "in_ωB97X-D3(BJ)": {"parts": [{"part": "Mo", "count": 1, "Hirshfeld_charge_e": 0.65, "Hirshfeld_spin": 0.79}, {"part": "Cl", "count": 2, "distances_Å": {"Mo–Cl": 2.236}, "Hirshfeld_charge_e": -0.17, "Hirshfeld_spin": 0.07}, {"part": "Cl", "count": 1, "distances_Å": {"Mo–Cl": 2.299}, "Hirshfeld_charge_e": -0.23, "Hirshfeld_spin": 0.08}, {"part": "NCMe", "count": 1, "distances_Å": {"Mo–N": 1.968}, "Hirshfeld_charge_e": -0.09, "Hirshfeld_spin": -0.01}], "angles_degrees": {"Cl–Mo–Cl": [98, 122], "Cl–Mo–N": [108, 123]}, "zero_point_energy_eV": 1.405, "atoms_Å": "Mo 0.000 0.000 0.000; Cl -1.008 -0.884 -1.790; Cl 1.906 -0.830 0.824; Cl 0.872 1.874 -1.007; C -1.354 2.646 1.453; C -1.048 1.238 1.144; N -1.313 0.068 1.465; H -1.812 3.105 0.575; H -0.422 3.179 1.645; H -2.023 2.718 2.311"}}, {"species": "MoCl3(NCMe)⁺", "spin": "triplet", "⟨S²⟩_in_ωB97M-V": 2.01, "spins_relaxed": ["singlet", "triplet"], "starts_relaxed": {"by the learned potential": 28, "by DFT": 4}, "in_ωB97X-D3(BJ)": {"parts": [{"part": "Mo", "count": 1, "Hirshfeld_charge_e": 0.76, "Hirshfeld_spin": 1.51}, {"part": "Cl", "count": 3, "distances_Å": {"Mo–Cl": 2.192}, "Hirshfeld_charge_e": -0.05, "Hirshfeld_spin": 0.12}, {"part": "NCMe", "count": 1, "distances_Å": {"Mo–N": 2.033}, "Hirshfeld_charge_e": 0.39, "Hirshfeld_spin": 0.12}], "angles_degrees": {"Cl–Mo–Cl": [116, 117], "Cl–Mo–N": [101]}, "zero_point_energy_eV": 1.405, "atoms_Å": "Mo 0.000 0.000 0.000; Cl -1.800 -0.843 -0.924; Cl 1.661 -1.387 0.346; Cl 0.541 2.039 -0.594; C -1.501 0.713 4.318; C -1.028 0.489 2.967; N -0.655 0.311 1.899; H -1.328 1.757 4.587; H -0.955 0.057 5.000; H -2.569 0.489 4.363"}}, {"species": "MoCl3(NCMe)⁻", "spin": "triplet", "⟨S²⟩_in_ωB97M-V": 2.02, "spins_relaxed": ["singlet", "triplet", "quintet"], "electronic_energies_of_other_low_spins_over_this_one_eV": {"singlet": {"ωB97M-V": 0.22, "PBE0-D3(BJ)": 0.11, "r²SCAN-D4": 0.2, "B2GP-PLYP-D3(BJ)": 0.13, "structure": "It came from other starts than the form that is given, and may have other bonds."}, "quintet": {"ωB97M-V": 0.34, "PBE0-D3(BJ)": 0.3, "r²SCAN-D4": 0.5, "B2GP-PLYP-D3(BJ)": 0.51, "structure": "It came from other starts than the form that is given, and may have other bonds."}}, "starts_relaxed": {"by the learned potential": 69, "by DFT": 11}, "in_ωB97X-D3(BJ)": {"parts": [{"part": "Mo", "count": 1, "Hirshfeld_charge_e": 0.57, "Hirshfeld_spin": 1.64}, {"part": "Cl", "count": 1, "distances_Å": {"Mo–Cl": 2.401}, "Hirshfeld_charge_e": -0.39, "Hirshfeld_spin": 0.1}, {"part": "Cl", "count": 2, "distances_Å": {"Mo–Cl": 2.28}, "Hirshfeld_charge_e": -0.24, "Hirshfeld_spin": 0.07}, {"part": "NCMe", "count": 1, "distances_Å": {"Mo–N": 3.301}, "Hirshfeld_charge_e": -0.69, "Hirshfeld_spin": 0.11}], "angles_degrees": {"Cl–Mo–Cl": [94, 127], "Cl–Mo–N": [89, 173]}, "zero_point_energy_eV": 1.285, "atoms_Å": "Mo 0.000 0.000 0.000; Cl -0.368 0.090 2.371; Cl -1.507 -1.674 -0.350; Cl 2.264 -0.213 0.179; C -0.723 1.948 -0.153; C 0.252 0.124 -2.125; N 0.363 0.243 -3.272; H -1.690 1.962 0.360; H -0.797 2.334 -1.167; H -0.025 2.544 0.447"}}], "notes_on_the_results": {"doubts": ["ωB97M-V is 0.49 eV from CCSD(T) for e⁻ + MoCl3(NCMe) → MoCl3⁻ + MeCN⁺ + e⁻ (and over 0.35 eV for 1 more threshold), so the main value is unsure.", "CCSD(T) is unsure, since its triples move it by 0.81 eV for e⁻ + MoCl3(NCMe) → MoCl3⁻ + MeCN⁺ + e⁻ (and over 0.6 eV for 3 more thresholds).", "The methods disagree on the spin of MoCl3(NCMe): the quartet is lower in ωB97M-V, by up to 0.03 eV. The relaxed MoCl3(NCMe) is taken as the doublet in every method."]}, "run_times": ["search over shapes, conformers and spins, with the learned potential OrbMol-v2, 2 runs (9 to 10 atoms): 48 to 109 s each on 4 vCPUs (AMD EPYC, Intel Xeon).", "ωB97X-D3(BJ) relaxations of a neutral species, with its vibrations, and its single points in four functionals and with spin–orbit coupling, and its ions at that structure, its Hartree–Fock orbitals and its dipole in small fields, in PySCF, 2 runs (9 to 10 atoms): 1,335 to 3,217 s each on 8 vCPUs (AMD EPYC, Intel Xeon).", "CCSD(T) in a quadruple-zeta basis, in PySCF, 8 runs (10 atoms): 673 to 8,757 s each on 32 vCPUs (AMD EPYC, Intel Xeon).", "search over the ions' shapes, conformers and spins, with the learned potential OrbMol-v2, 4 runs (4 to 10 atoms): 19 to 88 s each on 4 vCPUs (AMD EPYC, Intel Xeon).", "ωB97X-D3(BJ) relaxations of a cation, with its vibrations, and its single points in four functionals and with spin–orbit coupling, in PySCF, 2 runs (9 to 10 atoms): 854 to 2,181 s each on 8 vCPUs (AMD EPYC).", "ωB97X-D3(BJ) relaxations of an anion, with its vibrations, and its single points in four functionals and with spin–orbit coupling, in PySCF, 2 runs (9 to 10 atoms): 1,330 to 2,203 s each on 8 vCPUs (AMD EPYC, Intel Xeon).", "ωB97X-D3(BJ) relaxations of an anion, with its vibrations, and its single points in four functionals and with spin–orbit coupling, in PySCF, 4 runs (1 to 10 atoms): 13 to 2,118 s each on 4 vCPUs (AMD EPYC).", "CCSD(T) in a quadruple-zeta basis, in PySCF, 14 runs (4 to 9 atoms): 510 to 5,547 s each on 16 vCPUs (AMD EPYC, Intel Xeon).", "ωB97X-D3(BJ) relaxations of a neutral species, with its vibrations, and its single points in four functionals and with spin–orbit coupling, and its ions at that structure, its Hartree–Fock orbitals and its dipole in small fields, in PySCF, 3 runs (1 to 6 atoms): 20 to 894 s each on 4 vCPUs (AMD EPYC).", "CCSD(T) in a quadruple-zeta basis, in PySCF, 5 runs (1 to 6 atoms): 6 to 49 s each on 4 vCPUs (AMD EPYC, Intel Xeon).", "ωB97X-D3(BJ) relaxations of a cation, with its vibrations, and its single points in four functionals and with spin–orbit coupling, in PySCF, 3 runs (1 to 6 atoms): 14 to 843 s each on 4 vCPUs (AMD EPYC).", "ωB97X-D3(BJ) relaxations of an anion, in PySCF (6 atoms): 135 s on 4 vCPUs (AMD EPYC)."]}